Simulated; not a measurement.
{"material": "amorphous Bi₄₁La₃₀W₁₉Te₁₀ oxide", "nominal_atomic_percent": {"Bi": 14.46, "La": 10.58, "O": 64.73, "Te": 3.53, "W": 6.7}, "how_its_cells_were_made": "The learned potential PET-MAD-S 1.6 cooled 6 melts of about 101 atoms (starting temperature 3700 to 4400 K) at 81 to 96 K/ps, with its pressure corrected to DFT's, to 45% of their starting temperature, and then to 300 K in a few ps. VASP, in r²SCAN+rVV10 without spin, then relaxed each glass's atoms and volume at 0 K. Springs kept the hot anions from pairing. So fast a quench leaves more disorder than a real glass has, and the composition may really crystallise or unmix.", "cell": "Number 5 of 6. One cell's values scatter about the glass's.", "atoms_in_the_cell": {"Bi": 14, "La": 10, "O": 65, "Te": 4, "W": 7}, "structure": {"method": "A learned potential's quench, last relaxed in r²SCAN+rVV10 by our DFT code.", "cubic_cell_side_angstrom": 11.922, "positions_angstrom": {"Bi": [[10.4, 9.16, 7.99], [7.35, 8.22, 11.46], [7.93, 11.45, 10.2], [6.54, 1.58, 4.77], [9.69, 0.04, 5.85], [0.59, 11.49, 3.22], [10.75, 9.64, 0.65], [0.88, 5.56, 2.84], [2.58, 1.61, 5.23], [8.77, 5.72, 8.28], [7.64, 9.02, 3.79], [1.51, 9.94, 7.03], [6.98, 3.48, 1.72], [0.86, 7.22, 11.17]], "La": [[8.9, 0.19, 2.16], [1.54, 6.27, 6.47], [4.46, 6.1, 1.07], [4.29, 9.81, 10.87], [10.27, 3.29, 11.77], [6.92, 8.37, 7.79], [11.11, 8.4, 4.47], [4.32, 8.97, 4.96], [3.59, 2.05, 9.69], [7.01, 5.49, 4.8]], "O": [[7.44, 7.61, 2.04], [11.8, 5.2, 5.19], [1.76, 4.24, 7.96], [4.94, 7.98, 9.12], [0.7, 6.3, 9.02], [0.12, 8.15, 6.69], [3.31, 11.29, 6.27], [2.66, 9.3, 0.77], [0.63, 10.38, 5.15], [5.83, 5.11, 2.66], [7.09, 6.0, 7.15], [5.59, 10.08, 6.84], [3.96, 5.78, 6.43], [3.79, 7.68, 2.86], [8.65, 5.09, 1.87], [2.36, 8.76, 9.48], [7.48, 3.16, 3.76], [2.85, 8.35, 6.63], [2.73, 4.31, 1.38], [4.43, 1.18, 4.39], [8.88, 2.15, 1.22], [11.34, 3.47, 9.37], [9.27, 7.54, 7.36], [1.39, 0.94, 9.73], [9.75, 9.84, 6.03], [5.97, 2.23, 10.09], [6.37, 0.98, 2.54], [8.03, 11.85, 4.49], [1.45, 7.25, 4.01], [8.9, 7.13, 4.07], [5.62, 10.32, 3.31], [1.62, 6.95, 1.36], [8.6, 10.28, 8.58], [2.19, 1.94, 2.75], [6.56, 9.84, 10.15], [11.18, 2.35, 5.76], [5.55, 11.11, 0.58], [2.82, 3.73, 5.4], [6.37, 7.9, 5.13], [5.31, 7.96, 11.89], [9.67, 9.05, 2.44], [4.38, 4.1, 8.59], [5.62, 4.67, 11.48], [3.63, 2.02, 7.15], [5.71, 3.67, 6.06], [0.12, 5.23, 11.28], [2.78, 10.01, 3.42], [11.28, 11.77, 7.97], [8.81, 10.55, 0.01], [11.14, 11.53, 1.44], [4.21, 11.57, 8.99], [8.24, 3.88, 10.83], [2.91, 6.55, 10.81], [9.62, 7.21, 0.39], [3.33, 1.59, 0.18], [0.47, 9.31, 2.53], [10.35, 1.09, 10.48], [2.08, 3.61, 10.6], [0.48, 2.47, 0.65], [10.64, 3.56, 3.25], [11.77, 10.52, 10.39], [10.59, 11.89, 3.97], [7.77, 7.02, 9.68], [10.96, 6.58, 2.65], [9.06, 4.36, 5.69]], "Te": [[4.86, 11.78, 7.24], [6.55, 4.01, 10.0], [3.28, 7.19, 8.99], [4.9, 11.7, 2.23]], "W": [[11.69, 0.21, 9.67], [2.29, 8.62, 2.37], [2.18, 2.62, 1.11], [10.62, 3.82, 4.98], [4.13, 4.02, 6.78], [0.86, 4.45, 9.55], [9.17, 6.8, 2.07]]}}, "density": {"method": "The volume that VASP's r²SCAN+rVV10 gave after the learned potential's quench.", "known_error": "It was 4% from the measured density (root mean square) in 45 oxide glasses and dense films.", "g_per_cm3": 7.01}, "thermal_conductivity": {"method": "Calculated by the harmonic theory of Allen and Feldman, in r²SCAN+rVV10 without spin, by our plane-wave PAW DFT code. That relaxed the cell's atoms again at its volume, to 0.003 eV/Å, and found its force constants by perturbation theory, at 500 eV and Γ. They were interpolated to 4×4×4 wavevectors, with the long-ranged forces of the Born charges. A mode's diffusivity sums its couplings to the others by the heat flux, and we gave that sum's delta function a Gaussian's standard deviation of 0.83 meV, which is four spacings of the lower half of the modes. The modes have Bose–Einstein statistics, and the structure is frozen at every temperature. Anharmonicity, the long free paths of sound waves, any electrons' heat and a film's interfaces are left out.", "known_error": "It usually reads low, and it failed its check on films. For about 55 bulk oxide glasses at room temperature, it gave a median 0.8 of the measured value, and 0.65 to 1.1 for eight in ten. About a quarter of those were measured as diffusivities, which we multiplied by our own heat capacities. For 19 oxide and nitride films the median was 0.8 too, but that range was 0.5 to 1.6, and it predicted the changes between one laboratory's films no better than assuming none. In–Zn and In–Ga–Zn oxides read 0.45 to 0.75, and no oxide of Hf or Zr could be checked. Other temperatures are nearly unchecked, and the cold values can be much lower still, as Si₃N₄'s was at 100 K.", "cautions": ["Some of these results are doubtful; see the notes after them."], "at_300_k_w_per_m_k": 0.471, "along_x_y_and_z_at_300_k_w_per_m_k": [0.499, 0.449, 0.466], "by_temperature_w_per_m_k": {"100 K": 0.297, "150 K": 0.368, "200 K": 0.415, "250 K": 0.448, "300 K": 0.471, "400 K": 0.5, "500 K": 0.516, "600 K": 0.525}, "notes_on_the_results": {"cautions": ["In this cell, some interpolated modes away from Γ are imaginary, and are left out."]}}, "dielectric_response": {"method": "Perturbation theory in r²SCAN+rVV10 by our DFT code, on a shifted 2×2×2 mesh, with the ions' part from the harmonic modes at Γ. One soft mode can dominate that part in a cell.", "known_error": "These weren't themselves checked against measurements. In 356 oxide cells both constants were a median 2% above those of a method in VASP, whose static constant erred by about 25% against measured oxides. That one was 1.6 to 1.8 times too high for five of nine films with much La or Zr, and only 0.4 to 0.6 of the four highest measured constants, those of Nb₂O₅, SrTa₂O₆, LaLuO₃ and a bismuth borate.", "electronic_dielectric_constant": 4.32, "static_dielectric_constant": 18.7, "mean_born_charges_e": {"Bi": 3.83, "La": 4.42, "O": -2.26, "Te": 3.56, "W": 4.99}}, "run_times": ["r²SCAN+rVV10 relaxation, perturbation theory with a field and Allen–Feldman sums in our DFT code (100 atoms): 854 s on 16 vCPUs (AMD EPYC)."]}